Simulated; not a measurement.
{"formula": "TeSe2", "space_group": "R-3m", "property": "self-trapping of a carrier as a small polaron", "of": {"carrier": "hole"}, "method": {"name": "r²SCAN+rVV10 supercell at one k-point, searched from several distortions in PBEsol, with the carrier's self-interaction avoided by taking its energy from an orbital of the distorted, neutral cell and its forces from a run with a twentieth of it", "program": "VASP 6.6.1, with our DFT code for the permittivities", "known_error": "In 34 cases in oxides and halides, of which only three were free holes, it agreed with measurement on whether a carrier traps itself."}, "notes": ["A starting distortion around a single atom was calculated for Se and Te.", "The values leave out spin–orbit coupling.", "The remaining notes are on the crystal's structure and ground state.", "The ground state's two gaps alone don't show whether spin–orbit coupling has inverted the bands.", "With spin–orbit coupling a gap in r²SCAN+rVV10 is usually too narrow, unless the bands are inverted, so it needn't be nearer the real one than the gap without."], "caution": "The crystal's structure or ground state is in some doubt; see the notes after the results.", "values": {"trapping_energy_eV": 0.0}, "structure": {"cell": {"a": 3.937, "c": 18.792}, "sites": [["Te", "3a", 0, 0, 0], ["Se", "6c", 0, 0, 0.2448]], "relaxed_in": "r²SCAN+rVV10", "starting_structure": "a calculated one from the Alexandria database"}, "ground_state": {"method": "r²SCAN+rVV10", "program": "our DFT code", "energy_above_hull_meV_per_atom": 19, "magnetic_order": "none"}, "notes_on_the_results": {"notes": ["The supercell has 48 atoms, and its images lie 11.0 Å apart. In that cell, at one mean-value k-point, away from Γ, VASP relaxed four starting distortions with PBEsol, in which none bound the hole, and then the likeliest of them with r²SCAN+rVV10. In r²SCAN+rVV10, at that k-point, the undistorted cell's highest filled orbital is 83% on Se and 17% on Te, counting only what lies within spheres about the atoms.", "No self-trapped hole was found. From the likeliest starting structure it spread too far to count as localised in both functionals, even when the forces that it exerts on the atoms were artificially increased. So the trapping energy is given as 0. A large polaron, wider than the cell, isn't ruled out.", "The remaining notes are on the crystal's structure and ground state.", "The crystal lies 19 meV per atom above another structure of this formula, one from the Materials Project in space group C2, whose strongest bonds, judged by their lengths, form chains.", "In r²SCAN+rVV10, a gap as narrow as this crystal's is often half the real one, or less."]}, "run_times": {"this_property": ["Our DFT code, r²SCAN single point, 2 runs (3 atoms): 6 s (108 k-points) and 6 s (500 k-points) on 4 vCPUs (AMD EPYC).", "Our DFT code, r²SCAN single point with band energies, 4 runs (3 atoms, 256 k-points): from 5 s (bands at 15 k-points) to 9 s (bands at 156 k-points) on 4 vCPUs (AMD EPYC), summing to 25 s.", "Our DFT code, r²SCAN DFPT permittivity and Born charges with their ground state (3 atoms, 108 k-points): 91 s on 4 vCPUs (AMD EPYC).", "Our DFT code, r²SCAN DFPT Γ-point phonons with their ground state (3 atoms, 108 k-points): 2.6 min on 4 vCPUs (AMD EPYC).", "pydefect, finite-size charge corrections, 2 runs: 4 to 6 s each on 4 vCPUs (AMD EPYC)."]}}